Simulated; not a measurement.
{"formula": "In4Sn3", "space_group": "R-3m", "property": "optical response and colour of a metal", "method": {"name": "r²SCAN", "program": "dft", "known_error": "In our tests on 21 metals, its reflectance near 633 nm missed the measured one by 4 percentage points in the median, but by 19 to 28 in copper, TiN and AuAl₂, and in an earlier test by 38 in VN."}, "notes": ["The spectrum is that of independent particles, without local fields or spin–orbit coupling. The free electrons' damping isn't calculated, but taken as 0.1 eV. The transitions between bands are smeared by 0.1 eV, and their lifetimes, which would smooth peaks and dips, are left out.", "A reflectance is a flat surface's at normal incidence, and the colour is that of its mirror reflection in daylight. They and ε are means over polarisations. The film is free-standing and has that mean ε, and the sunlight is AM1.5G. The sphere is far smaller than the wavelength, and a value for a range is a mean over photon energy.", "The lowest plasmon is taken as the first energy at which ε₁ rises through zero with an ε₂ under 2, or under 5 if that zero is sharp. The strongest peak of energy loss can lie far higher. Over 8 eV ε₁ often grazes zero, so the plasmon can be many eV wide, and another zero could have counted. Its energy hasn't been tested against measurement.", "The remaining notes are on the crystal's structure and ground state.", "r²SCAN puts grey tin, the reference for Sn, about 0.1 eV per atom too far below white tin, the metal (against the real difference in Mehl et al., arXiv:2010.07168). So a metal's formation energy can be about 0.1 eV too high for each Sn atom, as our fit to measured intermetallics also finds, with a wide scatter. That changes its energy above the hull only where elemental Sn is a competing phase."], "structure": {"cell": {"a": 4.4, "c": 35.851}, "sites": [["In", "6c", 0, 0, 0.2888], ["In", "6c", 0, 0, 0.4283], ["Sn", "3a", 0, 0, 0], ["Sn", "6c", 0, 0, 0.1452]], "relaxed_in": "r²SCAN", "starting_structure": "a calculated one from the Alexandria database"}, "values": {"unscreened_plasma_energy_of_free_electrons_eV": 7.29, "least_unscreened_plasma_energy_over_polarisations_eV": 7.03, "polarisation_of_plasmon_and_onset": "none, as they are those of the mean ε", "lowest_plasmon_eV": 12.03, "interband_onset_eV": null, "reflectance_percent": {"450 nm": 88, "550 nm": 87, "633 nm": 86, "650 nm": 86}, "permittivity_at_633_nm": {"ε1": -38, "ε2": 20}, "interband_ε2": {"0.5 eV": 83, "0.75 eV": 122, "1 eV": 64, "1.25 eV": 53, "1.5 eV": 42, "2 eV": 18, "3 eV": 4.3, "5 eV": 3.2}, "plasmonic_quality_−ε1/ε2_at_633_nm": 1.9, "colour_CIELAB": {"L*": 95, "a*": 0, "b*": 0, "C*": 0}, "sunlight_absorbed_by_an_opaque_piece_percent": 14, "daylight_through_a_10_nm_film_percent": 16, "width_of_hyperbolic_range_eV": 0.0, "absorption_of_a_small_sphere_in_water_um2_per_um3": {"400 to 700 nm": 5.1, "700 to 1350 nm": 1.5}, "mean_interband_ε2_from_800_to_2500_nm": 73}, "ground_state": {"method": "r²SCAN", "program": "dft", "energy_above_hull_meV_per_atom": 85, "magnetic_order": "none"}, "notes_on_the_results": {"notes": ["The free electrons' plasma energy is 7.29 eV (7.4 across c and 7.0 along c). With the transitions between bands, the lowest plasmon lies at 12.03 eV, where the mean ε₁ rises through zero and ε₂, with the free electrons' part, is 0.24.", "Up to 8 eV, the mean ε₂ of the transitions between bands has local peaks of 123 at 0.7 eV and 4.4 at 4.8 eV. It is already over 1 at 0.3 eV, the lowest energy that is looked at, so no onset is given. A clear window, in which it stays under 1 just above the plasmon, is looked for only where the plasmon lies under 5 eV.", "Between 0.5 and 5 eV, a small sphere of it in water absorbs with its most prominent peak at 4.44 eV, where its cross-section for each volume is 157 μm² per μm³ and ε is −3.4 + 2.8i for the polarisation that absorbs most. The sphere's plasmon needs ε₁ near −3.5 and a small ε₂."]}, "run_times": {"this_property": ["r²SCAN single point with independent-particle optics (7 atoms, 392 k-points, 104 bands, k·p interpolation between the k-points): 2.1 min on 4 vCPUs (Intel Xeon)."]}}